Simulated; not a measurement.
{"formula": "SrAg4Sb2", "space_group": "R-3m", "property": "Seebeck coefficient against doping and temperature", "of": {"carriers": "electrons"}, "method": {"name": "Boltzmann equation at a constant relaxation time, on HSE06's bands with spin–orbit coupling, as our own script fitted them to its levels and r²SCAN's", "program": "The DFT code and BoltzTraP2 26.3.1", "known_error": "In our tests on five undoped semimetals at 300 K, it had the wrong sign in two, and missed the measured coefficients by 8 to 79 μV/K, while it gave another, Fe₂VAl, a false gap of about 1 eV. In later tests with the DFT code on ScAs and WSi₂, whose bands overlap by over 1 eV, it had the right signs, and missed their small coefficients by up to 7 μV/K. Our only test on a doped crystal whose bands overlap by over 0.1 eV in r²SCAN was Cu₃SbSe₄, which is really a semiconductor, and there it missed measured coefficients by up to 370 μV/K. Our checks add no k-points between the lines that a note describes, so a value can occasionally be off by several times what they show, above all where many bands cross near an edge, as in a supercell."}, "notes": ["Each mass is that of one parabolic band with as many electrons and the same conductivity or Seebeck coefficient. Those are of the electrons alone, and count the undoped crystal's own among them.", "The values without an axis are for grains of all orientations side by side.", "While one sign of carrier conducts, the coefficient depends on how the relaxation time changes with energy, and not on its length. The second set of values has scattering in proportion to the density of states, which in doped crystals missed measurements by more, nearly always falling short, and sometimes had the wrong sign. Among undoped semimetals it had the measured sign in CoSi, NbP, NbAs, TaAs and ScAs, but on r²SCAN's bands not in Fe₂VAl.", "Doping only moves the Fermi level in the static crystal's bands, which is crude at 10²¹ per cm³. Phonon drag and polarons are left out, and whether the crystal can be so doped or so heated isn't calculated."], "caution": "Some of these results are doubtful; see the notes after them.", "values": {"net_doping_per_cm3": [1e+18, 1e+19, 1e+20, 1e+21], "seebeck_coefficient_microvolt_per_K": {"300 K": [-15, -15, -16, -18], "600 K": [-27, -27, -29, -32], "900 K": [-34, -35, -38, -43]}, "seebeck_coefficient_with_scattering_by_density_of_states_microvolt_per_K": {"300 K": [-4, -4, -4, -14], "600 K": [-1, -2, -4, -24], "900 K": [0, 0, -4, -31]}, "seebeck_coefficient_by_axis_microvolt_per_K": {"a": {"300 K": [-2, -2, -4, -12], "600 K": [-2, -3, -6, -21], "900 K": [-2, -2, -5, -26]}, "c": {"300 K": [-43, -43, -40, -24], "600 K": [-80, -80, -75, -45], "900 K": [-107, -106, -101, -63]}}, "conductivity_over_relaxation_time_1e18_per_ohm_m_s": {"300 K": [76, 76, 80, 120], "600 K": [78, 78, 82, 120], "900 K": [82, 82, 85, 120]}, "conductivity_over_relaxation_time_by_axis_1e18_per_ohm_m_s": {"a": {"300 K": [77, 77, 78, 97], "600 K": [80, 80, 81, 98], "900 K": [84, 84, 85, 99]}, "c": {"300 K": [73, 74, 83, 170], "600 K": [74, 75, 83, 170], "900 K": [76, 77, 85, 170]}}, "undoped_seebeck_coefficient_microvolt_per_K": {"300 K": -15, "600 K": -27, "900 K": -34}, "undoped_seebeck_coefficient_with_scattering_by_density_of_states_microvolt_per_K": {"300 K": -4, "600 K": -1, "900 K": 0}, "undoped_seebeck_coefficient_by_axis_microvolt_per_K": {"a": {"300 K": -2, "600 K": -2, "900 K": -1}, "c": {"300 K": -43, "600 K": -80, "900 K": -107}}, "undoped_conductivity_over_relaxation_time_1e18_per_ohm_m_s": {"300 K": 76, "600 K": 78, "900 K": 82}, "undoped_conductivity_over_relaxation_time_by_axis_1e18_per_ohm_m_s": {"a": {"300 K": 77, "600 K": 80, "900 K": 84}, "c": {"300 K": 73, "600 K": 74, "900 K": 76}}, "undoped_carriers_of_each_sign_per_cm3": {"300 K": 3.7e+20, "600 K": 4e+20, "900 K": 4.3e+20}, "fermi_level_above_the_conduction_band_bottom_eV": {"300 K": [0.24, 0.24, 0.26, 0.43], "600 K": [0.23, 0.24, 0.26, 0.43], "900 K": [0.22, 0.23, 0.25, 0.42]}, "conductivity_mass_in_electron_masses": {"300 K": [0.24, 0.24, 0.25, 0.3], "600 K": [0.25, 0.25, 0.26, 0.3], "900 K": [0.27, 0.27, 0.27, 0.31]}, "seebeck_mass_in_electron_masses": {"300 K": [0.81, 0.81, 0.82, 0.91], "600 K": [0.83, 0.83, 0.84, 0.86], "900 K": [0.84, 0.84, 0.84, 0.83]}, "highest_power_factor_over_relaxation_time_1e10_W_per_m_K2_s": {"300 K": 4.0, "600 K": 12, "900 K": 22}, "doping_at_that_power_factor_per_cm3": {"300 K": 8e+20, "600 K": 9e+20, "900 K": 1e+21}, "seebeck_coefficient_at_that_power_factor_microvolt_per_K": {"300 K": -19, "600 K": -33, "900 K": -43}, "overlap_of_these_bands_eV": 0.72}, "structure": {"cell": {"a": 4.747, "c": 25.348}, "sites": [["Sr", "3a", 0, 0, 0], ["Ag", "6c", 0, 0, 0.1431], ["Ag", "6c", 0, 0, 0.4359], ["Sb", "6c", 0, 0, 0.2548]], "relaxed_in": "r²SCAN", "starting_structure": "a measured one from the Crystallography Open Database"}, "ground_state": {"method": "r²SCAN", "program": "dft", "energy_above_hull_meV_per_atom": 14, "magnetic_order": "none"}, "notes_on_the_results": {"notes": ["The bands are r²SCAN's, corrected by a fit to HSE06's own levels at 47 k-points. Near the edges the fit misses a point that is left out of it by about 9 meV, on average.", "The bands have an overlap of 0.72 eV, against an overlap of 0.74 eV in r²SCAN with spin–orbit coupling. A narrow gap or an overlap can change much with the method, and these results with it. HSE06 was made self-consistent on a thin k-mesh, which can widen a narrow gap by about 0.05 eV.", "Within 0.3 eV of their bottom, the conduction bands have minima at the zone-boundary point k = (0, 0.5, 1) (3 valleys). Here k is in the reciprocal axes of the conventional cell. Valleys with a barrier of under 15 meV between them count as one. Where two bands cross, the interpolation can make the crossing look like a valley.", "The sums count the calculated bands' states within 1.2 eV of the band edges, with BoltzTraP2's limit on the Fermi function's argument (fd._FD_XMAX) set to 60. For the second set, our script finds the mean squared velocity at each energy in bins of 0.005 meV, on up to eight randomly shifted k-meshes.", "BoltzTraP2 interpolated the bands from 2,503 k-points that symmetry leaves distinct, and misses further points near the edges by about 1 meV. The crystal's lattice planes lie up to 8.4 Å apart, so each k-point near a band edge was put on a line of 16 across the zone, at right angles to those planes. As a check, the sums were repeated with lines of half as many, and with a Fourier series that is smoother from one line to the next, and on a coarser mesh of the interpolated bands, each time with other random shifts. That changes the given tables of Seebeck coefficients and conductivities by 1% or less, with a coefficient's size taken as at least 86 μV/K and at most 500.", "If the real crystal has a gap, even HSE06 may leave it too narrow or closed, since the structure was relaxed without one, which can move the bonds that set it.", "The undoped crystal's own electrons and holes change the coefficient by 10 μV/K or more up to 10²¹ per cm³ at 300 K, up to 10²¹ at 600 K and up to 10²¹ at 900 K, and the second set's often at heavier doping and lower temperature too. Those values hang on the overlap, and on giving electrons and holes the same relaxation time.", "The undoped values hang on the overlap, and the coefficient above all on the assumption that electrons and holes have the same relaxation time.", "The highest power factor is sought among the dopings of 10¹⁷ to 10²¹ per cm³ that give the coefficient the carriers' own sign, and leave the Fermi level within 0.5 eV of the overlap. At 900 K it is still rising at one of those limits. At 300, 600 and 900 K its coefficient is under 100 μV/K in size, so the carriers' own conduction of heat would leave a poor thermoelectric."]}, "run_times": {"this_property": ["r²SCAN+SOC single point with band energies, 26 runs (7 atoms, 392 k-points): from 14 s (bands at 5 k-points) to 75 s (bands at 130 k-points) on 16 vCPUs, summing to 20 min.", "Gaussian-process model of a hybrid's correction to the bands, 4 runs: 2 s each on 4 vCPUs, summing to 8 s.", "HSE06+SOC single point with band energies, 3 runs (7 atoms, 25 k-points, light settings): from 4.2 min (bands at 12 k-points) to 7.6 min (bands at 18 k-points) on 16 vCPUs (AMD EPYC), summing to 17 min.", "BoltzTraP2, band interpolation and Boltzmann transport, 4 runs (7 atoms, 8 bands): from 73 s to 2.5 min (both of those: 2,503 irreducible k-points) on 4 vCPUs (Intel Xeon), summing to 8.0 min.", "BoltzTraP2, band interpolation and search for valleys (7 atoms, 8 bands, 696 irreducible k-points): 27 s on 4 vCPUs (Intel Xeon).", "Together these used 10 vCPU-hours."]}}